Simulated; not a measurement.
{"formula": "Ti3AgZn4", "space_group": "Pmmm", "property": "relaxed structure and formation energy", "method": {"name": "r²SCAN", "program": "dft", "known_error": "On alloys and other crystals with few anions or none in our tests, it missed measured formation enthalpies by 0.05 eV per atom and volumes by 1.5% on average. Its competing phases and elements may have used any of our builds. Put on one zero, their energies agreed within 0.13 meV per atom in nine of ten, but about one magnetic run in fifty ended in another state."}, "notes": ["A learned potential took the relaxation's first steps, and DFT finished it. No distortion of lower symmetry was looked for, except any that an order of spins or orbitals brings, so the crystal may be unstable against one.", "The hull is built from a list of measured and predicted phases of these elements, in the same method. Most of those were relaxed by a learned potential and then loosely by DFT, which in a few left the potential's cell as it was.", "In our tests the cohesive energies of 22 transition metals missed by 0.4 eV per atom on average, and a compound carries its elements' errors in proportion.", "The states at the Fermi level are averaged over about 0.1 eV.", "A label such as Ti1 counts that element's sites, in the structure's order.", "The formation energy is relative to ω-Ti (lower in r²SCAN than its usual form), fcc Ag and hcp Zn.", "Our list of phases has no other structure of this formula, so none was compared.", "r²SCAN can give a metal moments that are too large, or that the real one lacks, and can choose the wrong order."], "structure": {"cell": {"a": 3.272, "b": 4.366, "c": 8.672}, "sites": [["Ti", "1a", 0, 0, 0], ["Ti", "2r", 0, 0.5, 0.245], ["Ag", "1c", 0, 0, 0.5], ["Zn", "1f", 0.5, 0.5, 0], ["Zn", "1h", 0.5, 0.5, 0.5], ["Zn", "2s", 0.5, 0, 0.2553]], "relaxed_in": "r²SCAN", "before_relaxation": {"source": "a calculated one from the Alexandria database", "space_group": "Pmmm", "cell": {"a": 3.225, "b": 4.438, "c": 8.82}, "sites": [["Ti", "1a", 0, 0, 0], ["Ti", "2r", 0, 0.5, 0.2448], ["Ag", "1c", 0, 0, 0.5], ["Zn", "1f", 0.5, 0.5, 0], ["Zn", "1h", 0.5, 0.5, 0.5], ["Zn", "2s", 0.5, 0, 0.2516]]}}, "values": {"formation_energy_eV_per_atom": -0.138, "energy_above_hull_meV_per_atom": 102, "cohesive_energy_eV_per_atom": 2.99, "band_gap_eV": 0.0, "states_at_fermi_level_per_eV_per_atom": 0.57, "unenhanced_sommerfeld_coefficient_mJ_per_K2_per_mol_of_atoms": 1.35, "density_g_per_cm3": 6.88, "volume_Å3_per_atom": 15.49, "magnetic_order": "antiferromagnetic", "kind_of_order_is_decided_in_this_method": true, "net_moment_μB_per_formula_unit": 0.0, "dimensions_of_bonding": 3, "is_polar": false, "nearest_neighbours_Å": {"Ag–Zn": 2.68, "Ti–Zn": 2.68}, "neighbours": {"Ti1": "8 Zn (4 at 2.73 and 4 at 2.75 Å) and 6 Ti (4 at 3.05 and 2 at 3.27 Å)", "Ti2": "8 Zn (2 at 2.68, 4 at 2.73 and 2 at 2.75 Å), 4 Ti (2 at 3.05 and 2 at 3.27 Å) and 2 Ag at 3.11 Å", "Ag": "8 Zn (4 at 2.68 and 4 at 2.73 Å) and 4 Ti at 3.11 Å", "Zn1": "8 Ti (4 at 2.68 and 4 at 2.73 Å) and 4 Zn at 3.11 Å", "Zn2": "4 Ag at 2.73 Å, 4 Ti at 2.75 Å and 4 Zn at 3.04 Å", "Zn3": "2 Ag at 2.68 Å, 6 Ti (4 at 2.73 and 2 at 2.75 Å) and 4 Zn (2 at 3.04 and 2 at 3.11 Å)"}, "shortest_distances_of_other_pairs_Å": {"Ag–Ag": 3.27}, "lowest_mixture_of_other_formulas": [{"formula": "TiZn", "space_group": "P4/mmm", "share_of_atoms": 0.5, "formation_energy_eV_per_atom": -0.263, "structure_is_by_analogy": true}, {"formula": "TiZn2", "space_group": "P6_3/mmc", "share_of_atoms": 0.375, "formation_energy_eV_per_atom": -0.29, "structure_is_from": "the Materials Project"}, {"formula": "Ag", "share_of_atoms": 0.125}], "energy_above_that_mixture_meV_per_atom": 102}, "run_times": {"relaxation_and_ground_state": ["The learned potential PET-MAD, first guess at the structure, which DFT may not use (8 atoms): 11 s on 4 vCPUs (Intel Xeon).", "r²SCAN single point, 14 runs: from 6 s (8 atoms, 252 k-points, light settings) to 55 s (16 atoms, 120 k-points, spin-polarised, light settings) on 4 vCPUs, summing to 6.0 min.", "r²SCAN single point, 11 runs (spin-polarised): from 13 s (8 atoms, 704 k-points) to 39 s (16 atoms, 384 k-points) on 16 vCPUs (AMD EPYC), summing to 4.0 min.", "r²SCAN relaxation, 2 runs (spin-polarised, 6 steps): 13 s (8 atoms, 288 k-points) and 60 s (16 atoms, 384 k-points) on 16 vCPUs (AMD EPYC).", "r²SCAN single point with band energies (16 atoms, 384 k-points, bands at 164 k-points, spin-polarised): 42 s on 16 vCPUs (AMD EPYC).", "Together these used 2.0 vCPU-hours."]}}